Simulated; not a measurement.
{"formula": "Ba2Ag3ZnAl4", "space_group": "P-4m2", "property": "electric field gradients and quadrupole couplings", "method": {"name": "r²SCAN", "program": "dft", "known_error": "In our tests on 74 crystals, 83 quadrupole couplings of various elements lay typically 10% from the measured ones, and within 25% four times in five, though small ones can be far off."}, "notes": ["The gradients are for atoms at rest. Vzz is the tensor's principal value of largest size. A coupling is the size of eQVzz/h, for the isotope's tabulated quadrupole moment Q (Stone, IAEA, INDC(NDS)-0833, 2021). A site's number counts its element's sites in the structure's order."], "caution": "Some of these results are doubtful; see the notes after them.", "values": {"sites": {"Ba": {"Vzz_1e21_V_per_m2": 2.12, "asymmetry": 0.3, "isotope": "137Ba", "quadrupole_coupling_size_MHz": 12.1, "highest_NQR_line_MHz": 6.14}, "Ag1": {"Vzz_1e21_V_per_m2": 2.8, "asymmetry": 0.0}, "Ag2": {"Vzz_1e21_V_per_m2": -0.6, "asymmetry": 0.71}, "Zn": {"Vzz_1e21_V_per_m2": -1.09, "asymmetry": 0.0, "isotope": "67Zn", "quadrupole_coupling_size_MHz": 3.22, "highest_NQR_line_MHz": 0.966}, "Al1": {"Vzz_1e21_V_per_m2": -0.76, "asymmetry": 0.0, "Vzz_axis": "along c", "isotope": "27Al", "quadrupole_coupling_size_MHz": 2.68, "highest_NQR_line_MHz": 0.804}, "Al2": {"Vzz_1e21_V_per_m2": -0.71, "asymmetry": 0.0, "Vzz_axis": "along c", "isotope": "27Al", "quadrupole_coupling_size_MHz": 2.52, "highest_NQR_line_MHz": 0.756}, "Al3": {"Vzz_1e21_V_per_m2": -0.65, "asymmetry": 0.5, "Vzz_axis": "at right angles to c", "isotope": "27Al", "quadrupole_coupling_size_MHz": 2.29, "highest_NQR_line_MHz": 0.657}}}, "structure": {"cell": {"a": 4.603, "c": 11.08}, "sites": [["Ba", "2g", 0, 0.5, 0.2469], ["Ag", "1a", 0, 0, 0], ["Ag", "2g", 0, 0.5, 0.6269], ["Zn", "1b", 0.5, 0.5, 0], ["Al", "1c", 0.5, 0.5, 0.5], ["Al", "1d", 0, 0, 0.5], ["Al", "2g", 0, 0.5, 0.8802]], "relaxed_in": "r²SCAN", "starting_structure": "a calculated one from the Alexandria database"}, "ground_state": {"method": "r²SCAN", "program": "dft", "energy_above_hull_meV_per_atom": 86, "magnetic_order": "none"}, "notes_on_the_results": {"notes": ["By Löwdin's projections, Al1's p orbital along the axis of Vzz holds 0.81 electrons, and the two across it 0.74 each on average; Al2's p orbital along the axis of Vzz holds 0.80 electrons, and the two across it 0.74 each on average; Al3's p orbital along the axis of Vzz holds 0.92 electrons, and the two across it 0.82 each on average. These counts move charge from anions to cations, so they compare only between sites with like neighbours, and to about 0.03 electron. In our tests an imbalance of under 0.2 electron followed the gradient poorly.", "At Ba, Ag1, Ag2 and Zn, a coarser mesh of k-points may change the gradient by up to a quarter, or by 0.04 × 10²¹ V/m² where it is small."]}, "run_times": {"this_property": ["r²SCAN single point with electric field gradients (10 atoms, 1,620 k-points): 34 s on 16 vCPUs (Intel Xeon).", "r²SCAN single point with electric field gradients (10 atoms, 784 k-points): 70 s on 4 vCPUs (Intel Xeon).", "r²SCAN single point (10 atoms, 384 k-points): 42 s on 4 vCPUs (Intel Xeon).", "Together these used 17 vCPU-minutes."]}}